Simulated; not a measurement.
{"formula": "InSnF6", "space_group": "Fm-3m", "property": "Bader charges", "method": {"name": "r²SCAN, with Bader's analysis of the density", "program": "our DFT code", "known_error": "In our tests on over 100 crystals, our DFT code's and VASP's mean charges of an element differed by 0.01 e in the median, and by about 0.3 e at most, in perchlorates, where our DFT code's match a calculation with all the electrons."}, "notes": ["A Bader charge is not an oxidation state: in a salt it's usually smaller, and in an alloy it also counts how the atoms share the space.", "Our own script averages the atoms' charges, and gives any maximum of the density on a bond between two like atoms of a non-metal or metalloid to those atoms.", "Electrons between the atoms, as in an electride, count as an atom's unless the density has a maximum there.", "The values leave out spin–orbit coupling."], "caution": "The crystal's structure or ground state is in some doubt; see the notes after the results.", "structure": {"cell": {"a": 8.394}, "sites": [["In", "4a", 0, 0, 0], ["Sn", "4b", 0.5, 0.5, 0.5], ["F", "24e", 0.2512, 0, 0]], "relaxed_in": "r²SCAN", "starting_structure": "a calculated one from the Alexandria database"}, "values": {"mean_charges_e": {"In": 2.14, "Sn": 2.45, "F": -0.77}, "mean_basin_volumes_Å3": {"In": 12.1, "Sn": 12.2, "F": 17.3}}, "ground_state": {"method": "r²SCAN", "program": "our DFT code", "energy_above_hull_meV_per_atom": 123, "magnetic_order": "none"}, "notes_on_the_results": {"notes": ["The basins leave out 13% of the cell, where the density is under 0.001 electrons per bohr³.", "The remaining notes are on the crystal's structure and ground state.", "In our runs, under 1% of the halogen-rich crystals that began from a measured structure were metals without moments. So the real crystal may distort, split its valences or take moments, and have a gap, though HSE06 seldom opened one in such a metal's own structure."]}, "run_times": {"this_property": ["Our DFT code, r²SCAN single point with Bader charges (8 atoms, 9×9×9 k-mesh): 10 s on 4 vCPUs (Intel Xeon)."]}}